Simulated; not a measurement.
{"formula": "SrCu3Sn4O12", "space_group": "Im-3", "property": "effective masses", "method": {"name": "r²SCAN without spin–orbit coupling or phonons, as the bare bands' conductivity masses, averaged over each edge's carriers at 300 K", "program": "The DFT code and BoltzTraP2 26.3.1"}, "notes": ["The distance to the next band is the least at one k-point, among the states within 0.1 eV of the edge.", "A density-of-states mass is that of one band with both spins which would hold as many carriers.", "The moments are held in their order, which a real crystal may have lost at 300 K. Another order, even of nearly the same energy, can halve or double a heavy mass.", "The remaining notes are on the crystal's structure and ground state.", "r²SCAN can choose the wrong magnetic order, or give one to a crystal that really has none."], "caution": "Some of these results are doubtful; see the notes after them.", "structure": {"cell": {"a": 7.696}, "sites": [["Sr", "2a", 0, 0, 0], ["Cu", "6b", 0, 0.5, 0.5], ["Sn", "8c", 0.25, 0.25, 0.25], ["O", "24g", 0, 0.1726, 0.3097]], "relaxed_in": "r²SCAN", "starting_structure": "a calculated one from the Materials Project"}, "values": {"electron_mass_mₑ": 5.5, "electron_density_of_states_mass_mₑ": 3.2, "effective_density_of_conduction_states_at_300_K_per_cm3": 1.4e+20, "conduction_bottom_at": "Γ", "distance_to_the_next_conduction_band_of_its_spin_eV": 0.0, "distance_to_the_conduction_bottom_of_the_other_spin_eV": 0.05, "hole_mass_mₑ": 6.1, "hole_density_of_states_mass_mₑ": 7.6, "effective_density_of_valence_states_at_300_K_per_cm3": 5.2e+20, "valence_top_at": "Γ", "distance_to_the_next_valence_band_of_its_spin_eV": 0.0, "distance_to_the_valence_top_of_the_other_spin_eV": 0.46}, "ground_state": {"method": "r²SCAN", "program": "dft", "energy_above_hull_meV_per_atom": 23, "magnetic_order": "ferromagnetic"}, "notes_on_the_results": {"notes": ["Three bands of one spin meet at the valence top.", "The gap of these bands, 1.68 eV, is well under HSE06's, 3.08, but HSE06 can overstate the gaps of such compounds, so either may be the nearer.", "The remaining notes are on the crystal's structure and ground state.", "Without a U, the gap in r²SCAN of a compound with moments on an open d shell can be several times too narrow."], "on_the_method": {"known_error": "We have no test on magnets or on bands as narrow as its electrons' and holes', whose masses depend strongly on the functional, and whose real carriers often hop as small polarons."}}, "run_times": {"this_property": ["r²SCAN single point with band energies, 6 runs (20 atoms, 6×6×6 k-mesh, spin-polarised): from 10 s (bands at 23 k-points) to 91 s (bands at 130 k-points) on 16 vCPUs, summing to 4.3 min.", "BoltzTraP2, band interpolation and Boltzmann transport (20 atoms, 10 bands, 164 irreducible k-points): 11 s on 4 vCPUs (Intel Xeon).", "Together these used 70 vCPU-minutes."]}}